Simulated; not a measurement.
{"formula": "ZrMoO5", "space_group": "C2/c", "property": "relaxed structure and formation energy", "method": {"name": "r²SCAN", "program": "dft", "known_error": "On oxides and halides in our tests, it missed measured formation enthalpies by 0.07 eV per atom and volumes by 1% on average. Its competing phases and elements may have used any of our builds. Put on one zero, their energies agreed within 0.13 meV per atom in nine of ten, but about one magnetic run in fifty ended in another state."}, "notes": ["A learned potential took the relaxation's first steps, and DFT finished it. No distortion of lower symmetry was looked for, except any that an order of spins or orbitals brings, so the crystal may be unstable against one.", "The hull is built from a list of measured and predicted phases of these elements, in the same method. Most of those were relaxed by a learned potential and then loosely by DFT, which in a few left the potential's cell as it was.", "In our tests the cohesive energies of 22 transition metals missed by 0.4 eV per atom on average, and a compound carries its elements' errors in proportion.", "A label such as O1 counts that element's sites, in the structure's order.", "The formation energy is relative to ω-Zr (lower in r²SCAN than its usual form), bcc Mo and O₂ molecules.", "Our list of phases has no other structure of this formula, so none was compared.", "The gap in r²SCAN is typically 20 to 30% too narrow, by our tests."], "values": {"formation_energy_eV_per_atom": -2.706, "energy_above_hull_meV_per_atom": 88, "cohesive_energy_eV_per_atom": 6.35, "band_gap_eV": 2.49, "gap_is_direct": false, "least_direct_gap_eV": 2.52, "density_g_per_cm3": 3.84, "volume_Å3_per_atom": 16.49, "magnetic_order": "none", "dimensions_of_bonding": 3, "is_polar": false, "nearest_neighbours_Å": {"Mo–O": 1.76, "Zr–O": 1.99}, "neighbours": {"Zr": "6 O (2 at 1.99, 2 at 2.16 and 2 at 2.17 Å) [ZrO₆ octahedron]", "Mo": "4 O (2 at 1.76 and 2 at 1.77 Å) [MoO₄ tetrahedron]", "O1": "2 Zr at 1.99 Å (157° apart)", "O2": "1 Mo at 1.77 Å and 1 Zr at 2.17 Å (Mo–O–Zr 140°)", "O3": "1 Mo at 1.76 Å and 1 Zr at 2.16 Å (Mo–O–Zr 144°)"}, "shortest_distances_of_other_pairs_Å": {"Zr–Mo": 3.7, "Zr–Zr": 3.91}, "lowest_mixture_of_other_formulas": [{"formula": "ZrMo2O8", "space_group": "C2/c", "share_of_atoms": 0.786, "formation_energy_eV_per_atom": -2.535, "structure_is_from": "the Materials Project"}, {"formula": "ZrO2", "space_group": "P2_1/c", "share_of_atoms": 0.214, "formation_energy_eV_per_atom": -3.742, "structure_is_from": "the Materials Project"}], "energy_above_that_mixture_meV_per_atom": 88}, "structure": {"cell": {"a": 8.261, "b": 8.178, "c": 7.812, "beta": 119.01}, "sites": [["Zr", "4a", 0, 0, 0], ["Mo", "4e", 0, 0.385, 0.25], ["O", "4e", 0, 0.9515, 0.25], ["O", "8f", -0.0128, 0.2568, 0.062], ["O", "8f", 0.2016, 0.5059, 0.3435]], "relaxed_in": "r²SCAN", "before_relaxation": {"source": "a calculated one from the Alexandria database", "space_group": "C2/c", "cell": {"a": 8.131, "b": 8.903, "c": 7.906, "beta": 116.62}, "sites": [["Zr", "4a", 0, 0, 0], ["Mo", "4e", 0, 0.359, 0.25], ["O", "4e", 0, 0.9541, 0.25], ["O", "8f", 0.0195, 0.2382, 0.0784], ["O", "8f", 0.2021, 0.4733, 0.3643]]}}, "notes_on_the_results": {"notes": ["Through its 6 O, Zr shares corners with 2 Zr (Zr–O–Zr 157°) and 4 Mo. Through its 4 O, Mo shares corners with 4 Zr.", "No moments survive from a start with parallel spins.", "The band gap is indirect, from the zone-boundary point k = (0, 1, 0) to Γ. The least direct gap lies at Γ. Here k is in the reciprocal axes of the conventional cell."]}, "run_times": {"relaxation_and_ground_state": ["The learned potential PET-MAD, first guess at the structure, which DFT may not use (14 atoms): 9 s on 4 vCPUs (Intel Xeon).", "r²SCAN single point, 2 runs (14 atoms): 14 s (175 k-points) and 31 s (36 k-points, spin-polarised) on 4 vCPUs (Intel Xeon).", "r²SCAN relaxation, 2 runs (14 atoms): 11 s (45 k-points, 2 steps) and 17 s (36 k-points, 9 steps) on 4 vCPUs (Intel Xeon).", "r²SCAN single point with band energies (14 atoms, 45 k-points, bands at 107 k-points): 9 s on 16 vCPUs (AMD EPYC).", "r²SCAN single point with band energies (14 atoms, 45 k-points, bands at 20 k-points): 11 s on 4 vCPUs (AMD EPYC).", "Together these used 8.6 vCPU-minutes."]}}